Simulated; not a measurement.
{"formula": "VAs", "space_group": "P-6m2", "property": "orbital make-up of the electronic states", "method": {"name": "r²SCAN, with Löwdin's projections of the states", "program": "our DFT code", "known_error": "In our tests on 61 crystals, our DFT code and VASP agreed within 0.05 eV on a centre and 1 point on a share nine times in ten, but another choice of orbitals often changes a share by 10 to 60% of itself, and typically moves a centre by 0.1 eV, or by 0.3 for an early metal's d and 0.7 for a metal's p."}, "notes": ["Our DFT code projects the states on free atoms' orbitals, made orthogonal by Löwdin's method, and our own script averages over energy, so counts and shares are approximate.", "A shell's centre is the mean energy of the middle 80% of its filled states, over all its element's atoms, and its marks are the means around their 10% and 90% points. Its count includes its share of the bonds, so a formally empty shell has one too.", "Energies are from the Fermi level, and states are counted down to −17 eV. A shell may have gaps between its marks, so its centre is a mean and needn't be a level. Weight in a distant band can pull a mark far out, and the centre too.", "Densities of states are of both spins, and are converged to about 5%, except beside narrow peaks and in dips. Those at the Fermi level are averaged over about 0.1 eV, so beside a steep edge they take in its tail.", "The rest of the states lies in shells that aren't named, such as most elements' outer s, or in no orbital, as between the atoms. Most metals' empty p shells aren't projected on, so their neighbours' counts and shares take in part of that weight."], "structure": {"cell": {"a": 3.249, "c": 3.278}, "sites": [["V", "1a", 0, 0, 0], ["As", "1d", "1/3", "2/3", 0.5]], "relaxed_in": "r²SCAN", "starting_structure": "a calculated one from the Open Quantum Materials Database"}, "values": {"filled_shells": {"V 3d": {"electrons_per_atom": 4.1, "centre_eV": -1.82, "lower_mark_eV": -5.4, "upper_mark_eV": -0.4}, "As 4s": {"electrons_per_atom": 1.6, "centre_eV": -11.58, "lower_mark_eV": -13.0, "upper_mark_eV": -8.5}, "As 4p": {"electrons_per_atom": 3.6, "centre_eV": -3.8, "lower_mark_eV": -6.2, "upper_mark_eV": -1.5}}, "states_at_the_fermi_level_per_eV_per_atom": 0.3, "mean_states_per_eV_per_atom_in_ranges_from_the_fermi_level": {"−1.5 to 0 eV": 0.83, "−0.3 to 0 eV": 0.39, "0 to 0.3 eV": 0.29, "0 to 1.5 eV": 0.65}, "shares_at_the_fermi_level_percent": {"V 3d": 93, "As 4p": 4, "the rest": 2}, "states_at_the_fermi_level_per_eV_per_atom_of_its_element": {"V 3d": 0.56, "As 4s": 0.001, "As 4p": 0.027}}, "ground_state": {"method": "r²SCAN", "program": "our DFT code", "energy_above_hull_meV_per_atom": 147, "magnetic_order": "none"}, "notes_on_the_results": {"notes": ["Within 1.5 eV of the Fermi level the density of states, per eV and atom and averaged over about 0.1 eV, is highest (1.94) at −0.65 eV. It stays above half of that from −0.83 to −0.43 eV. Within 1.5 eV of the Fermi level it is lowest (0.27) at +0.10 eV.", "The remaining notes are on the crystal's structure and ground state.", "The crystal lies 147 meV per atom above another structure of this formula, one from the Materials Project in space group Cmcm."]}, "run_times": {"this_property": ["Our DFT code, r²SCAN single point with density of states (2 atoms, 1,859 k-points, 10,580-point k-mesh for the density of states): 25 s on 4 vCPUs (Intel Xeon)."]}}